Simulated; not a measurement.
{"material": "Y on AlAs(001)", "family": "semiconductors under one contact", "design": {"semiconductor": "AlAs", "face": "(001)", "contact": "Y"}, "name": "Y on AlAs(001)", "semiconductor": "AlAs", "semiconductor_face": "(001)", "contact": "Y", "contact_structure": "hcp", "contact_space_group": "P6_3/mmc", "spin": "none, so any magnetic order is left out", "terminating_element": null, "segregated_element": null, "method": "Periodic cells of alternating semiconductor and contact, each with two interfaces and its own orientation of the contact, which takes the strain. The learned potential PET-MAD chose each cell's endings and arrangement. Our DFT code then relaxed all but the semiconductor's middle in r²SCAN (PAW, 480 eV). A barrier joins r²SCAN's Fermi level to the bulk's HSE06 band edges through the electrostatic potential in that middle, with spin–orbit coupling in the valence edge. It and the interface energy are means of the cell's two interfaces. The interface energy is against the bulk semiconductor and the strained contact, whose strain energy is the learned potential's, at the chemical potentials given, which are in the middle of any range that is left free, and against the pure element for any added atoms. That with no reservoir has each cell at the potentials that favour it least, of those that the two crystals allow. A relaxation has settled once its forces are under 0.12 eV/Å and the next step promises under 0.03 eV, or once they are under 0.35 eV/Å and two steps have gained under 0.03 eV.", "check_against_measurements": {"summary": "The calculated electron barriers were compared with 84 published values, for cleanly laid metals and a few silicides on 16 semiconductors, and their difference between two semiconductors under one contact was 0.42 eV off (root mean square), or 0.38 eV without two partly finished cases. Diamond, SiC, GaN and ZnO were then set aside, as their barriers had been 0.6 to 1.2 eV off in separate checks of changing the contact, and on the other eleven it was 0.30 eV off, against 0.58 eV for predicting none, with barriers that were 0.16 eV too low on average, and nearly 0.4 eV on ZnS, ZnTe and CdTe. The difference between two contacts on one III–V crystal was worse than predicting none, and so was that between two nitrides or other such compounds on Si or Ge. On Ge, counting a later comparison, six of the seven contacts that were calculated under 0.35 eV measure 0.49 to 0.60. The ordered alloys, InAs, GaSb, AlSb, AlP, BP, BAs, BeTe, CdSe, the polar faces of CdS, compound contacts on any of these but Si and Ge, hole barriers, interface energies and the effect of changing the face are unchecked.", "properties": {"electron barrier": {"bar": "missed, with an error in a change of 0.42 eV, against a bar of 0.40 and 1.50 for predicting no change, once two partly finished cases are counted", "least_change_taken_as_resolved": "0.45 eV"}}, "failed": {"a barrier's change between two contacts on one III–V crystal": "an error in a change of 0.22 eV, against a bar of 0.40 and 0.17 for predicting no change", "a barrier's change between two nitrides or other such compounds on Si or Ge": "an error in a change of 0.36 eV, against a bar of 0.40 and 0.26 for predicting no change"}}, "notes": ["arsenic's chemical potential is against its layers as r²SCAN relaxed them, which lie much further apart than in grey arsenic", "every interface is clean and at 0 K; the search lets the outer 3 to 4 Å of each crystal mix, which for a reactive metal can take up most or all of the contact, as that may be only 11 Å thick", "the search is short and can miss the lowest arrangement, and the barriers have no image lowering or band bending", "the k-mesh is shifted to leave out the zone's centre, so states at a band's very edge aren't sampled; a negative barrier means that the Fermi level lies in the band, and its size is rough", "VASP supplied the band edges' small steps from the k-mesh to the true extrema, and the spin–orbit shift"], "caution": "Some of these results are doubtful; see the notes after them.", "electron_barrier_eV": 0.36, "hole_barrier_eV": 1.63, "hse06_band_gap_eV": 1.99, "interface_energy_J_per_m2": -2.19, "interface_energy_with_no_reservoir_J_per_m2": -1.73, "values_are": "means over the cells", "cells_without_a_result": 0, "barrier_standard_error_eV": 0.21, "barrier_standard_error_is": "from the difference between a cell's two interfaces", "chemical_potentials_against_the_elements_eV": {"Al": -0.63, "As": -0.63, "Y": 0.0}, "cells": [{"contact_face": "(10-10)", "contact_strains_percent": [-2.5, -5.5], "area_angstrom2": 96.7, "formula": "Al47As57Y41", "electron_barrier_eV": 0.32, "hole_barrier_eV": 1.67, "interface_energy_J_per_m2": -2.4, "rough_electron_barriers_at_the_semiconductors_upper_and_lower_faces_from_the_field_in_its_middle_eV": [0.19, 0.44], "k_mesh": [4, 4, 1], "largest_force_eV_per_angstrom": 0.052, "relaxation_settled": true, "thickest_mixed_layer_angstrom": 5.5, "contact_atoms": 41, "contact_atoms_over_3.6_angstrom_from_the_semiconductors": 2, "structure_from_the_learned_potential": {"lattice_angstrom": [[4.014, 8.028, 0.0], [-8.028, 8.028, 0.0], [4.496, -0.436, 36.906]], "species": ["Y", "Y", "Y", "As", "Y", "Y", "As", "As", "As", "Y", "Y", "Y", "Y", "Y", "Al", "As", "As", "As", "Y", "As", "Y", "Al", "Al", "Al", "Al", "Al", "Y", "As", "As", "As", "As", "As", "As", "Al", "Al", "Al", "Al", "Al", "Al", "As", "As", "As", "As", "As", "As", "Al", "Al", "Al", "Al", "Al", "Al", "As", "As", "As", "As", "As", "As", "Al", "Al", "Al", "Al", "Al", "Al", "As", "As", "As", "As", "As", "As", "Al", "Al", "Al", "Al", "Al", "Al", "As", "As", "As", "As", "As", "As", "Al", "Al", "Al", "Al", "Al", "Al", "As", "As", "As", "As", "As", "As", "Al", "Al", "Al", "Al", "Al", "Al", "As", "As", "As", "As", "As", "As", "Al", "Al", "Al", "Y", "Al", "Y", "Y", "Y", "Al", "As", "Y", "Y", "As", "As", "Y", "Y", "As", "As", "Y", "Y", "As", "Y", "Y", "As", "Y", "Y", "Y", "Y", "Y", "Y", "Y", "Y", "Y", "Y", "Y", "Y", "Y", "Y", "Y", "Y"], "cartesian_positions_angstrom": [[-2.04, 4.37, -16.548], [0.621, 6.36, -16.192], [-7.991, 9.012, -16.454], [0.367, 3.724, -15.097], [-1.706, 11.562, -15.754], [-5.1, 10.351, -14.831], [2.332, 7.752, -14.362], [-3.426, 8.236, -14.133], [-3.444, 3.271, -14.074], [-2.31, 5.788, -13.381], [-0.478, 8.654, -13.457], [1.786, 5.109, -12.902], [-0.98, 2.165, -13.143], [-6.336, 7.312, -13.14], [-3.309, 12.244, -13.144], [-6.333, 10.101, -12.156], [-0.186, 6.47, -11.343], [-4.035, 14.054, -11.28], [-0.75, 11.699, -11.489], [-4.182, 6.433, -11.221], [-3.752, 9.343, -11.341], [1.575, 9.916, -10.373], [-0.873, 8.915, -10.47], [-2.123, 5.979, -9.828], [1.929, 6.1, -9.845], [-2.153, 14.018, -9.663], [0.422, 1.965, -9.678], [-2.021, 3.852, -8.644], [-2.007, 11.775, -8.72], [2.075, 8.146, -8.55], [1.959, 4.035, -8.569], [-2.03, 7.995, -8.476], [-5.971, 8.078, -8.47], [-0.042, 11.979, -7.185], [-3.995, 11.996, -7.22], [-0.001, 4.086, -7.079], [0.032, 8.077, -7.101], [-4.025, 8.04, -7.014], [-7.965, 7.996, -7.007], [-0.005, 2.039, -5.691], [-0.006, 6.066, -5.685], [0.0, 10.05, -5.68], [-4.006, 5.966, -5.72], [-4.014, 10.068, -5.684], [-4.008, 13.978, -5.71], [-2.007, 14.048, -4.257], [-6.021, 10.034, -4.257], [2.007, 6.021, -4.257], [-2.007, 2.007, -4.257], [-2.007, 6.021, -4.257], [-2.007, 10.034, -4.257], [-6.021, 8.028, -2.838], [2.007, 4.014, -2.838], [2.007, 8.028, -2.838], [-2.007, 4.014, -2.838], [-2.007, 8.028, -2.838], [-2.007, 12.041, -2.838], [-4.014, 4.014, -1.419], [-4.014, 8.028, -1.419], [-4.014, 12.041, -1.419], [0.0, 0.0, -1.419], [0.0, 4.014, -1.419], [0.0, 8.028, -1.419], [-4.014, 6.021, 0.0], [-4.014, 10.034, 0.0], [-4.014, 14.048, 0.0], [0.0, 2.007, 0.0], [0.0, 6.021, 0.0], [0.0, 10.034, 0.0], [2.007, 10.034, 1.419], [-2.007, 6.021, 1.419], [-2.007, 10.034, 1.419], [-6.021, 6.021, 1.419], [-6.021, 10.034, 1.419], [2.007, 6.021, 1.419], [-2.007, 4.014, 2.838], [-2.007, 8.028, 2.838], [-2.007, 12.041, 2.838], [-6.021, 8.028, 2.838], [2.007, 4.014, 2.838], [2.007, 8.028, 2.838], [0.0, 0.0, 4.257], [0.0, 4.014, 4.257], [0.0, 8.028, 4.257], [-4.014, 4.014, 4.257], [-4.014, 8.028, 4.257], [-4.014, 12.041, 4.257], [-0.086, 2.009, 5.715], [0.0, 6.021, 5.726], [0.009, 10.054, 5.716], [-3.968, 5.998, 5.71], [-3.996, 10.035, 5.663], [-3.988, 14.05, 5.685], [2.025, 6.134, 7.086], [-2.01, 10.17, 7.088], [-1.984, 5.89, 7.181], [-6.028, 9.954, 6.971], [-2.071, 2.027, 7.218], [-1.973, 13.934, 7.079], [-2.022, 8.073, 8.349], [-5.966, 12.029, 8.386], [2.106, 8.063, 8.794], [-6.201, 7.942, 8.519], [-2.063, 3.966, 8.841], [-2.082, 12.054, 8.722], [0.144, 4.948, 9.653], [-4.098, 8.372, 9.581], [-0.11, 7.492, 9.864], [-4.09, 14.053, 9.934], [-4.539, 11.03, 10.224], [-1.858, 9.787, 10.774], [-4.252, 4.954, 10.71], [0.111, 2.002, 9.796], [1.583, 3.849, 11.745], [-3.079, 7.297, 11.82], [-5.33, 9.093, 12.303], [-0.789, 5.748, 12.421], [-2.339, 14.402, 12.074], [1.984, 6.094, 13.01], [-3.565, 12.076, 13.062], [1.313, 8.824, 12.111], [-0.556, 11.117, 13.005], [-0.274, 2.226, 12.754], [-4.345, 5.97, 14.201], [1.45, 3.58, 14.784], [-5.365, 8.625, 15.114], [-3.854, 15.615, 14.126], [-2.171, 2.89, 14.929], [-1.511, 5.819, 15.278], [-2.194, 8.764, 14.142], [-0.064, 1.187, 17.233], [-3.107, 4.88, 17.651], [-4.64, 10.233, 17.327], [0.968, 7.347, 15.553], [-1.578, 11.428, 16.019], [-5.535, 6.949, 17.566], [0.124, 4.545, 17.791], [-1.947, 7.973, 17.454], [-4.518, 13.583, 17.249], [-3.255, 1.662, 18.324], [-6.704, 9.09, 20.323], [-0.59, 6.7, 20.438], [-1.989, 11.372, 19.136], [2.46, 7.483, 20.199], [-3.646, 5.284, 21.034]]}, "structure_relaxed_in_r2scan": {"lattice_angstrom": [[4.014, 8.028, 0.0], [-8.028, 8.028, 0.0], [4.555, -0.552, 36.886]], "species": ["Y", "Y", "Y", "As", "Y", "Y", "As", "As", "As", "Y", "Y", "Y", "Y", "Y", "Al", "As", "As", "As", "Y", "As", "Y", "Al", "Al", "Al", "Al", "Al", "Y", "As", "As", "As", "As", "As", "As", "Al", "Al", "Al", "Al", "Al", "Al", "As", "As", "As", "As", "As", "As", "Al", "Al", "Al", "Al", "Al", "Al", "As", "As", "As", "As", "As", "As", "Al", "Al", "Al", "Al", "Al", "Al", "As", "As", "As", "As", "As", "As", "Al", "Al", "Al", "Al", "Al", "Al", "As", "As", "As", "As", "As", "As", "Al", "Al", "Al", "Al", "Al", "Al", "As", "As", "As", "As", "As", "As", "Al", "Al", "Al", "Al", "Al", "Al", "As", "As", "As", "As", "As", "As", "Al", "Al", "Al", "Y", "Al", "Y", "Y", "Y", "Al", "As", "Y", "Y", "As", "As", "Y", "Y", "As", "As", "Y", "Y", "As", "Y", "Y", "As", "Y", "Y", "Y", "Y", "Y", "Y", "Y", "Y", "Y", "Y", "Y", "Y", "Y", "Y", "Y", "Y"], "cartesian_positions_angstrom": [[-2.055, 4.401, -16.526], [0.612, 6.373, -16.274], [-8.065, 9.027, -16.465], [0.39, 3.772, -15.046], [-1.66, 11.689, -15.85], [-5.078, 10.342, -14.821], [2.254, 7.712, -14.309], [-3.468, 8.144, -14.096], [-3.479, 3.209, -14.092], [-2.345, 5.714, -13.309], [-0.509, 8.597, -13.521], [1.725, 5.079, -12.837], [-1.007, 2.148, -13.149], [-6.335, 7.306, -13.149], [-3.353, 12.239, -13.126], [-6.36, 10.082, -12.134], [-0.208, 6.503, -11.304], [-4.006, 13.969, -11.253], [-0.815, 11.668, -11.565], [-4.194, 6.387, -11.162], [-3.771, 9.296, -11.32], [1.552, 10.085, -10.325], [-0.825, 8.903, -10.478], [-2.129, 5.95, -9.818], [1.963, 6.101, -9.828], [-2.149, 13.982, -9.646], [0.434, 1.978, -9.673], [-1.98, 3.88, -8.546], [-1.994, 11.757, -8.671], [2.07, 8.183, -8.57], [1.967, 4.046, -8.52], [-2.012, 7.982, -8.477], [-5.984, 8.061, -8.461], [-0.038, 11.987, -7.167], [-3.982, 12.005, -7.212], [0.013, 4.089, -7.036], [0.046, 8.069, -7.11], [-4.017, 8.05, -7.033], [-7.992, 7.993, -7.018], [-0.0, 2.025, -5.666], [0.002, 6.081, -5.653], [0.002, 10.043, -5.668], [-4.009, 5.983, -5.703], [-4.014, 10.072, -5.671], [-4.013, 13.98, -5.69], [-2.007, 14.048, -4.257], [-6.021, 10.034, -4.257], [2.007, 6.021, -4.257], [-2.007, 2.007, -4.257], [-2.007, 6.021, -4.257], [-2.007, 10.034, -4.257], [-6.021, 8.028, -2.838], [2.007, 4.014, -2.838], [2.007, 8.028, -2.838], [-2.007, 4.014, -2.838], [-2.007, 8.028, -2.838], [-2.007, 12.041, -2.838], [-4.014, 4.014, -1.419], [-4.014, 8.028, -1.419], [-4.014, 12.041, -1.419], [0.0, 0.0, -1.419], [0.0, 4.014, -1.419], [0.0, 8.028, -1.419], [-4.014, 6.021, 0.0], [-4.014, 10.034, 0.0], [-4.014, 14.048, 0.0], [0.0, 2.007, 0.0], [0.0, 6.021, 0.0], [0.0, 10.034, 0.0], [2.007, 10.034, 1.419], [-2.007, 6.021, 1.419], [-2.007, 10.034, 1.419], [-6.021, 6.021, 1.419], [-6.021, 10.034, 1.419], [2.007, 6.021, 1.419], [-2.007, 4.014, 2.838], [-2.007, 8.028, 2.838], [-2.007, 12.041, 2.838], [-6.021, 8.028, 2.838], [2.007, 4.014, 2.838], [2.007, 8.028, 2.838], [0.0, 0.0, 4.257], [0.0, 4.014, 4.257], [0.0, 8.028, 4.257], [-4.014, 4.014, 4.257], [-4.014, 8.028, 4.257], [-4.014, 12.041, 4.257], [-0.087, 2.01, 5.685], [-0.003, 6.023, 5.692], [-0.002, 10.053, 5.696], [-3.976, 6.0, 5.7], [-4.009, 10.038, 5.662], [-3.98, 14.048, 5.655], [2.032, 6.117, 7.051], [-2.018, 10.168, 7.091], [-1.977, 5.908, 7.176], [-6.053, 9.965, 6.983], [-2.069, 2.03, 7.198], [-1.981, 13.958, 7.093], [-1.992, 8.07, 8.334], [-5.973, 12.04, 8.364], [2.12, 8.044, 8.687], [-6.214, 7.967, 8.511], [-2.08, 3.975, 8.78], [-2.098, 12.058, 8.693], [0.111, 4.963, 9.619], [-4.084, 8.266, 9.588], [-0.05, 7.531, 9.838], [-4.107, 14.054, 9.963], [-4.547, 11.029, 10.213], [-1.882, 9.772, 10.807], [-4.283, 4.916, 10.746], [0.086, 2.038, 9.826], [1.604, 3.827, 11.778], [-3.084, 7.289, 11.817], [-5.351, 9.094, 12.252], [-0.789, 5.759, 12.429], [-2.368, 14.393, 12.058], [1.985, 6.13, 12.889], [-3.621, 12.099, 13.146], [1.177, 8.89, 12.282], [-0.646, 11.178, 13.072], [-0.344, 2.3, 12.712], [-4.356, 5.976, 14.195], [1.434, 3.59, 14.78], [-5.416, 8.714, 15.061], [-3.884, 15.654, 14.072], [-2.167, 2.894, 14.979], [-1.466, 5.754, 15.28], [-2.232, 8.796, 14.166], [-0.036, 1.2, 17.226], [-3.06, 4.92, 17.73], [-4.557, 10.206, 17.296], [0.998, 7.292, 15.558], [-1.529, 11.426, 16.06], [-5.543, 6.964, 17.447], [0.172, 4.509, 17.817], [-1.887, 7.959, 17.47], [-4.472, 13.568, 17.214], [-3.134, 1.67, 18.39], [-6.699, 8.99, 20.291], [-0.602, 6.63, 20.43], [-1.954, 11.258, 19.131], [2.43, 7.391, 20.183], [-3.644, 5.192, 21.1]]}}, {"contact_face": "(10-10)", "contact_strains_percent": [2.7, -0.4], "area_angstrom2": 64.4, "formula": "Al32As37Y29", "electron_barrier_eV": 0.4, "hole_barrier_eV": 1.59, "interface_energy_J_per_m2": -1.98, "rough_electron_barriers_at_the_semiconductors_upper_and_lower_faces_from_the_field_in_its_middle_eV": [-0.01, 0.81], "k_mesh": [6, 2, 1], "largest_force_eV_per_angstrom": 0.068, "relaxation_settled": true, "thickest_mixed_layer_angstrom": 4.8, "contact_atoms": 29, "contact_atoms_over_3.6_angstrom_from_the_semiconductors": 6, "structure_from_the_learned_potential": {"lattice_angstrom": [[4.014, 4.014, 0.0], [-8.028, 8.028, 0.0], [-4.957, 2.206, 37.546]], "species": ["Y", "Y", "Y", "As", "As", "As", "Y", "Y", "Y", "Y", "Al", "Al", "Y", "As", "As", "Al", "Y", "Al", "Y", "As", "As", "As", "As", "Al", "Al", "Al", "Al", "As", "As", "As", "As", "Al", "Al", "Al", "Al", "As", "As", "As", "As", "Al", "Al", "Al", "Al", "As", "As", "As", "As", "Al", "Al", "Al", "Al", "As", "As", "As", "As", "Al", "Al", "Al", "Al", "As", "As", "As", "As", "Al", "Al", "Al", "Al", "As", "As", "As", "As", "Al", "Al", "Y", "Al", "Al", "Y", "Y", "As", "As", "Y", "As", "As", "Y", "Y", "Y", "Y", "Y", "Y", "Y", "Y", "Y", "Y", "Y", "Y", "Y", "Y", "Y"], "cartesian_positions_angstrom": [[-1.127, 4.899, -16.507], [-3.668, 7.487, -16.34], [1.705, 2.3, -15.67], [-1.225, 2.89, -14.471], [-1.405, 7.032, -14.49], [-5.541, 7.798, -14.267], [-3.299, 4.946, -13.739], [-2.794, 9.335, -13.572], [0.443, 5.096, -13.47], [-0.167, 0.586, -13.203], [1.681, 2.698, -12.227], [-1.683, 3.25, -11.759], [-5.274, 8.009, -11.35], [-3.942, 10.557, -11.251], [-4.497, 5.28, -11.277], [1.43, 4.961, -10.766], [-1.511, 6.33, -10.743], [-2.257, 9.786, -9.584], [0.153, 2.041, -9.539], [-1.879, 4.092, -8.804], [2.007, 4.039, -8.546], [-6.01, 8.006, -8.512], [-2.098, 7.76, -8.378], [-3.88, 4.006, -7.248], [-0.046, 4.181, -7.13], [-4.021, 11.98, -7.06], [-4.061, 7.954, -6.988], [0.008, 2.054, -5.751], [0.01, 6.104, -5.675], [-4.02, 5.931, -5.671], [-4.025, 10.004, -5.654], [-2.007, 10.034, -4.257], [2.007, 2.007, -4.257], [-2.007, 2.007, -4.257], [-2.007, 6.021, -4.257], [-6.021, 8.028, -2.838], [2.007, 4.014, -2.838], [-2.007, 4.014, -2.838], [-2.007, 8.028, -2.838], [0.0, 8.028, -1.419], [-4.014, 8.028, -1.419], [0.0, 0.0, -1.419], [0.0, 4.014, -1.419], [-4.014, 6.021, 0.0], [-4.014, 10.034, 0.0], [0.0, 2.007, 0.0], [0.0, 6.021, 0.0], [-2.007, 2.007, 1.419], [-2.007, 6.021, 1.419], [-2.007, 10.034, 1.419], [2.007, 2.007, 1.419], [-2.007, 4.014, 2.838], [-2.007, 8.028, 2.838], [-6.021, 8.028, 2.838], [2.007, 4.014, 2.838], [0.0, 0.0, 4.257], [0.0, 4.014, 4.257], [-4.014, 4.014, 4.257], [-4.014, 8.028, 4.257], [-0.025, 2.015, 5.716], [0.037, 6.014, 5.706], [-3.999, 6.006, 5.675], [-4.022, 10.045, 5.711], [-1.988, 5.991, 7.059], [-5.992, 6.05, 7.072], [1.974, 2.068, 7.108], [2.008, 5.996, 7.18], [-2.126, 7.975, 8.53], [-6.02, 8.092, 8.6], [-2.103, 4.043, 8.646], [2.103, 4.016, 8.665], [-4.144, 7.047, 9.773], [-0.012, 3.472, 9.814], [-3.872, 10.322, 9.96], [-4.21, 4.32, 9.978], [1.286, 1.497, 10.777], [2.208, 5.368, 11.358], [-1.774, 5.652, 11.435], [-3.53, 8.223, 11.893], [0.07, 3.516, 12.389], [-5.272, 5.981, 12.44], [0.342, 7.468, 12.316], [-7.41, 7.997, 12.654], [-5.349, 10.107, 13.457], [-2.675, 7.655, 14.527], [0.125, 5.323, 14.479], [-0.571, 1.746, 14.957], [-3.284, 4.544, 15.194], [-6.121, 7.043, 15.402], [-1.264, 6.426, 17.449], [-4.012, 9.055, 17.479], [1.458, 3.675, 17.214], [-4.543, 5.647, 18.378], [-7.396, 8.47, 18.219], [-1.94, 3.085, 18.254], [-2.597, 7.681, 20.596], [-5.408, 10.458, 20.358], [0.076, 5.173, 20.608]]}, "structure_relaxed_in_r2scan": {"lattice_angstrom": [[4.014, 4.014, 0.0], [-8.028, 8.028, 0.0], [-4.984, 2.228, 37.504]], "species": ["Y", "Y", "Y", "As", "As", "As", "Y", "Y", "Y", "Y", "Al", "Al", "Y", "As", "As", "Al", "Y", "Al", "Y", "As", "As", "As", "As", "Al", "Al", "Al", "Al", "As", "As", "As", "As", "Al", "Al", "Al", "Al", "As", "As", "As", "As", "Al", "Al", "Al", "Al", "As", "As", "As", "As", "Al", "Al", "Al", "Al", "As", "As", "As", "As", "Al", "Al", "Al", "Al", "As", "As", "As", "As", "Al", "Al", "Al", "Al", "As", "As", "As", "As", "Al", "Al", "Y", "Al", "Al", "Y", "Y", "As", "As", "Y", "As", "As", "Y", "Y", "Y", "Y", "Y", "Y", "Y", "Y", "Y", "Y", "Y", "Y", "Y", "Y", "Y"], "cartesian_positions_angstrom": [[-1.199, 4.785, -16.55], [-3.7, 7.414, -16.46], [1.776, 2.172, -15.756], [-1.501, 2.834, -14.433], [-1.478, 6.925, -14.398], [-5.51, 7.77, -14.254], [-3.457, 4.96, -13.71], [-2.935, 9.323, -13.853], [0.325, 4.908, -13.428], [-0.143, 0.607, -13.236], [1.771, 2.653, -12.216], [-1.737, 3.196, -11.814], [-5.297, 7.92, -11.354], [-3.807, 10.305, -11.388], [-4.338, 5.271, -11.124], [1.568, 4.906, -10.814], [-1.478, 6.253, -10.695], [-2.198, 9.823, -9.519], [0.139, 2.198, -9.584], [-1.886, 4.114, -8.702], [2.042, 4.088, -8.534], [-6.033, 8.073, -8.503], [-2.081, 7.78, -8.358], [-3.888, 4.033, -7.216], [-0.011, 4.197, -7.102], [-4.02, 12.008, -7.063], [-4.069, 7.987, -7.009], [0.014, 2.063, -5.723], [0.014, 6.124, -5.646], [-4.025, 5.968, -5.657], [-4.023, 10.027, -5.645], [-2.007, 10.034, -4.257], [2.007, 2.007, -4.257], [-2.007, 2.007, -4.257], [-2.007, 6.021, -4.257], [-6.021, 8.028, -2.838], [2.007, 4.014, -2.838], [-2.007, 4.014, -2.838], [-2.007, 8.028, -2.838], [0.0, 8.028, -1.419], [-4.014, 8.028, -1.419], [0.0, 0.0, -1.419], [0.0, 4.014, -1.419], [-4.014, 6.021, 0.0], [-4.014, 10.034, 0.0], [0.0, 2.007, 0.0], [0.0, 6.021, 0.0], [-2.007, 2.007, 1.419], [-2.007, 6.021, 1.419], [-2.007, 10.034, 1.419], [2.007, 2.007, 1.419], [-2.007, 4.014, 2.838], [-2.007, 8.028, 2.838], [-6.021, 8.028, 2.838], [2.007, 4.014, 2.838], [0.0, 0.0, 4.257], [0.0, 4.014, 4.257], [-4.014, 4.014, 4.257], [-4.014, 8.028, 4.257], [-0.013, 2.018, 5.704], [0.036, 6.013, 5.692], [-4.001, 6.013, 5.674], [-4.032, 10.045, 5.69], [-1.978, 5.992, 7.068], [-6.01, 6.042, 7.066], [1.983, 2.086, 7.126], [2.015, 6.003, 7.17], [-2.102, 7.98, 8.507], [-5.992, 8.092, 8.585], [-2.081, 4.031, 8.587], [2.16, 4.048, 8.651], [-4.104, 7.08, 9.781], [0.037, 3.541, 9.777], [-3.864, 10.278, 9.932], [-4.174, 4.401, 9.916], [1.277, 1.485, 10.668], [2.214, 5.534, 11.32], [-1.744, 5.664, 11.559], [-3.521, 8.246, 11.894], [0.214, 3.632, 12.334], [-5.32, 6.059, 12.426], [0.324, 7.543, 12.225], [-7.534, 8.018, 12.485], [-5.349, 10.078, 13.395], [-2.709, 7.7, 14.561], [0.073, 5.323, 14.577], [-0.584, 1.758, 14.814], [-3.305, 4.561, 15.105], [-6.134, 6.999, 15.444], [-1.315, 6.423, 17.452], [-3.976, 8.965, 17.643], [1.524, 3.518, 17.13], [-4.518, 5.545, 18.359], [-7.427, 8.443, 18.153], [-1.929, 3.0, 18.001], [-2.616, 7.58, 20.636], [-5.491, 10.375, 20.372], [0.051, 5.064, 20.451]]}}], "notes_on_the_results": {"notes": ["in cells 1 and 2 the two interfaces together are rich in the semiconductor's anions, as the search could choose among a face's endings and add atoms; a real contact with fewer to draw on could have another barrier", "at electron barriers under 0.04 eV the Fermi level is inside r²SCAN's own conduction band, whose electrons may hold the barrier up", "in all of its cells the two crystals have mixed, so the interface isn't abrupt: the barrier there is that of the mixed layer found, and not of the contact's own crystal and face, and the interface energy includes the heat of that reaction, as far as this thin cell and short search let it go", "the search could add or remove atoms at the chemical potentials given, as if from a reservoir, and the interface energy includes what that gained; had the two crystals been their only source, with pure elements left over, the same cells would give −1.73 J/m², or less if those elements reacted in turn", "in cell 1 the thin contact has sheared, changed its structure or lost its order, as most atoms in its middle have left its crystal's sites, and the interface energy includes what that gained"]}, "run_times": ["structure search with the learned potential PET-MAD, 2 runs (98 to 145 atoms): 420 to 631 s each on 16 vCPUs (AMD EPYC).", "r²SCAN relaxation in our DFT code, 2 runs (98 to 145 atoms): 82 to 180 s each on 16 vCPUs (AMD EPYC).", "r²SCAN single point in our DFT code (145 atoms): 345 s on 60 vCPUs (AMD EPYC).", "r²SCAN single point in our DFT code (98 atoms): 211 s on 16 vCPUs (AMD EPYC)."]}